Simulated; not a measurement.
{"what": "Modifying a surface, as before an etch: O replaced by 2 Br, on a rearranged form of bare β-Ga₂O₃(010)", "coverage": "1 exchange in the cell, which is 0.7 per nm², or 1/2 for each (1×1) cell of the unreconstructed face", "series": "The coverage changes, through 1, 4 and 7 in the cell.", "method": "Plane-wave PAW DFT in our DFT code, with a smooth cutoff centred on 570 eV, a Γ-centred 2×2 mesh, a dipole correction, and Gaussian smearing of 0.02 eV, extrapolated to zero. Slabs and gases were relaxed in r²SCAN+rVV10. RPBE, rev-vdW-DF2 and HSE06 are single points on the r²SCAN+rVV10 structures and lattice, and of those only rev-vdW-DF2 has dispersion. The cell keeps the untreated lattice, so a modified layer can be strained. Energies have no zero-point, thermal or spin–orbit terms, and none is a barrier. Each slab's energy had a search for lower electronic states, spin-polarised ones included (a lighter one in HSE06). Each gas is the lowest of a few shapes, in each functional's own lowest spin, which needn't be the measured ground state.", "starting_surface": "Ga₄₈O₇₂, over 137.4 Å². The slab was cut from the bulk crystal, with 6 planes, of which the lowest 2 are held. Its back is bare and relaxed. All that, and any count in its name, describes the surface as it was first made. A further search with nothing added, on learned potentials and then in DFT, found a rearranged form, which is the start here. Its energy against the first, in eV a cell, is -1.19 in r²SCAN+rVV10, -2.11 in RPBE and -1.30 in rev-vdW-DF2. Back bonds broken: 10 Ga–O. New ones: 14 Ga–O. Atoms other than H, N, O, S and halogens that lie over 1.2 Å from the first places that they best match: 4 Ga (up to 4.7 Å). Its top, from which heights count, lies 1.4 Å above the first form's. A real surface needn't have this form.", "search": "Basin hopping with short anneals, on the learned potentials PET-MAD-XS and PET-MAD-S (1.6), which have no spin, tried 5,486 structures, with the added atoms on the surface, in its bonds and beneath it. The lowest from a search that began on the surface as it was first made was a start and a candidate too. The lowest structures with other added elements were also tried here, first on a learned potential. The surface's own atoms could move, but none was added or lost beyond the exchange, which fixes only the net composition. A structure didn't count if a molecule had come off, if two like added atoms had bonded, if one lay among the held atoms, or if it stood over 6 Å above the starting top. DFT calculated 17 of them and relaxed 5, with PET-MAD-S choosing the optimiser's steps. The lowest in this cell needn't be the real surface's form, nor one that it can reach.", "known_errors": "This surface's values haven't been checked against measurements. On elemental metals, r²SCAN+rVV10 overbound 14 measured adatoms by a mean 12% of their bonds (0.41 eV), and RPBE erred by 5%. Against nine measured enthalpies of reactions among main-group gases, the bare electronic energies were off by a mean 2% (0.16 eV) in r²SCAN+rVV10, 8% in RPBE, 5% in rev-vdW-DF2 and 2% in HSE06. Against four of tungsten's fluorides, which also lack spin–orbit coupling, r²SCAN+rVV10 overbound by a mean 7% (0.9 eV). Removal energies haven't been checked against measurements, and aren't etch rates. They can jump by several eV between coverages, with how well the hole heals. Of about 1,600 whose remaining atoms another calculation also reached, a fifth were over 10% lower with the rest in its lowest known form. RPBE's removal energies can be far below the others'. In one test each on Si, TiN and HfO₂, relaxing the slabs in RPBE at its own volume raised them by 1, 5 and 19% (up to 0.65 eV), which closed under a fifth of that difference. A second search, twice as hard and from another seed, ended over 0.05 eV a cell above or below the first in 3 of 78 plain overlayers, and in 33 of 76 rebuilt layers. Those 33 differed by a median 3% of the mean reaction energy (0.04 eV), and four by over 10%. On the same structures and one k-point, VASP differed from our DFT code by a mean 0.7% in both 173 reaction energies (0.01 eV) and 100 removal energies (0.03 eV). Lower structures can still have been missed. A rebuilt layer's shift of levels depends on the structure that its search ended in, which all the methods share. In 76 such layers a second search moved it by a mean 22% (0.24 eV) in r²SCAN+rVV10, and by up to 2 eV, with a change of sign. It moved 78 plain overlayers' shifts by a mean 4%, and seven of those by 0.05 to 0.5 eV.", "lowest_structure_in_r²SCAN+rVV10": "Back bonds broken in the cell, besides those of the atoms that were exchanged: 5. Added atoms that lie beneath a neighbour: 0. Atoms other than H, N, O, S and halogens that lie over 1.2 Å from the starting places that they best match: 1 Ga (up to 1.3 Å). New bonds among the surface's own atoms: 2 Ga–O.", "reaction_energies_eV (negative is downhill)": [{"reaction": "O(surface) + 2 HBr(g) → 2 Br(surface) + H₂O(g)", "mean_from_the_starting_surface": {"r²SCAN+rVV10": -3.38, "RPBE": -2.39, "rev-vdW-DF2": -2.94, "HSE06": -3.11}, "methods_on_its_sign": "they agree"}, {"reaction": "O(surface) + Br₂(g) → 2 Br(surface) + 1/2 O₂(g)", "mean_from_the_starting_surface": {"r²SCAN+rVV10": -1.94, "RPBE": -0.98, "rev-vdW-DF2": -1.4, "HSE06": -1.58}, "methods_on_its_sign": "they agree"}], "the_modified_layer": {"about": "All in r²SCAN+rVV10, as means over each group. For the surface's own atoms, two numbers are the values before and after the modification. Bonds are judged by distance. A back bond joins two of the starting surface's atoms, other than H and terminal groups, and counts as broken once it's 25% longer or another atom has gone into it. ICOHP (more negative for a stronger covalent bond, and not a bond energy) and the bond order ICOBI come from our DFT code's own, still provisional projection, and compare only between bonds of the same elements. Bader's charges are left out where their basins are in doubt. Löwdin's depend on the projection, and show only trends.", "added_atoms": [{"atoms": "2 Br, bonded to 2 Ga", "height_over_those_Å": 1.69, "Bader_charge_e": -0.49, "Löwdin_charge_e": -0.06, "Br–Ga": {"length_Å": 2.509, "range_Å": [2.39, 2.6], "ICOHP_eV": -4.16, "ICOBI": 0.59}}], "lowest_and_highest_added_atom_over_the_starting_top_Å": [0.63, 0.76], "mean_distance_to_the_nearest_like_added_atom_Å": {"Br": 6.33}, "the_surface's_atoms": [{"atoms": "4 Ga, bonded to 1 Br of the added atoms", "rise_Å": -0.09, "Bader_charge_e": [1.92, 1.86], "change_of_Löwdin_charge_e": -0.12, "back_bonds_an_atom": {"before": 4.5, "kept": 3.5, "broken": 0.5, "lost_in_the_exchange": 0.5}, "kept_back_bonds": {"to": "O", "length_Å": [1.964, 1.895], "ICOHP_eV": [-4.53, -5.4], "ICOBI": [0.491, 0.591]}}], "broken_back_bonds_in_the_cell": 5}, "levels_eV": {"about": "The edges are the highest filled and lowest empty levels on the mesh, from the vacuum over the top face. The whole slab's are often states of its untreated back, so the upper half's take only levels with a third or more of their weight above about the starting slab's middle, and can jump by 1 eV or more as a level crosses that share. They are a thin slab's, which may be surface states, and aren't the bulk's ionisation energy or electron affinity.", "edges": {"r²SCAN+rVV10": {"before": {"whole_slab": [-7.34, -5.38], "upper_half": [-7.34, -4.66]}, "after": {"whole_slab": [-6.63, -4.58], "upper_half": [-6.75, -4.58]}}, "HSE06": {"before": {"whole_slab": [-8.12, -5.04], "upper_half": [-8.12, -4.31]}, "after": {"whole_slab": [-7.44, -4.21], "upper_half": [-7.53, -4.21]}}}, "rise_of_the_vacuum_level_over_the_held_atoms'_potential": {"r²SCAN+rVV10": -0.85, "RPBE": -0.8, "rev-vdW-DF2": -0.83, "HSE06": -0.88}}, "other_structures": {"others_that_r²SCAN+rVV10_relaxed_to_within_0.01_to_0.2_eV_a_cell": 0, "some_with_other_sites_or_bonds (which needn't be the next lowest)": [{"r²SCAN+rVV10_energy_above_this_one_eV_a_cell": 0.32, "added_atoms": "1 Br bonded to 1 Ga; 1 Br bonded to 2 Ga. Broken bonds of the surface's own: 0."}]}, "structure": {"about": "Relaxed in r²SCAN+rVV10, in Cartesian Å, and without its 80 deepest atoms.", "cell": [[11.595, 0.0, 0.0], [-2.913, 11.854, 0.0], [0.0, 0.0, 27.0]], "added": ["Br 5.09 7.93 11.91", "Br 9.96 3.88 11.79"], "others": ["O 4.01 4.09 11.24", "O -1.11 7.82 11.12", "Ga -1.38 6.07 10.84", "Ga 4.18 5.78 10.76", "O 2.79 6.62 10.04", "Ga 4.04 2.94 9.86", "O 5.47 1.87 9.77", "O 8.73 5.69 9.74", "O 5.71 6.13 9.68", "O 2.58 1.72 9.68", "O 8.36 1.85 9.64", "O 0.02 6.00 9.64", "O 0.44 10.00 9.62", "O 6.19 10.08 9.61", "Ga -0.12 8.09 9.60", "Ga 5.73 8.11 9.57", "Ga 8.79 3.71 9.47", "Ga 0.03 11.79 9.33", "Ga 8.71 0.06 9.28", "Ga 6.70 1.86 8.47", "O 7.26 8.07 8.39", "Ga 2.90 7.08 8.34", "Ga 8.72 6.91 8.34", "Ga 5.83 4.96 8.28", "O 7.30 3.81 8.26", "Ga 0.05 4.86 8.25", "O 4.25 4.00 8.23", "O 4.30 11.83 8.20", "O -1.46 11.84 8.18", "O 1.29 8.05 8.17", "O -1.37 7.96 8.13", "O 10.17 0.04 8.13", "O 4.49 8.07 8.12", "O 10.07 3.85 8.11", "O 1.54 3.81 8.10", "Ga 1.48 1.93 8.07", "Ga 7.30 9.98 8.05", "O 1.38 11.80 8.04", "Ga 1.45 9.94 7.98"]}, "run_times": ["r²SCAN+rVV10 relaxation of the starting surface in our DFT code, with other functionals' single points, 2 runs (120 atoms): 892 to 924 s each on 16 vCPUs (AMD EPYC, Intel Xeon 6975P-C).", "r²SCAN+rVV10 relaxations of a gas in our DFT code, with other functionals' single points, 4 runs (2 to 3 atoms): 143 to 800 s each on 8 vCPUs (AMD EPYC).", "relaxations with the treatment undone, on the learned potential PET-MAD-S (1.6): 127 s on 16 vCPUs (AMD EPYC).", "HSE06 single points in our DFT code, from r²SCAN+rVV10's states, 2 runs (120 to 121 atoms): 1,138 to 2,570 s each on 32 vCPUs (Intel Xeon).", "basin hopping on the learned potentials PET-MAD-XS and PET-MAD-S (1.6), 2 runs (121 atoms): 1,325 to 1,885 s each on 16 vCPUs (AMD EPYC).", "r²SCAN+rVV10 relaxations of a coverage's candidates in our DFT code, with other functionals' single points (121 atoms): 1,511 s on 16 vCPUs (AMD EPYC).", "relaxations with a learned potential, and not DFT (121 atoms): 1 s on one shared H100.", "a look for atoms to remove, on the learned potential PET-MAD-S (1.6): 3 s on 16 vCPUs (Intel Xeon)."]}